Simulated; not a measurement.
{"formula": "Rb3KF4", "space_group": "Pm-3m", "property": "effective masses", "method": {"name": "r²SCAN without spin–orbit coupling or phonons, as the bare bands' conductivity masses, averaged over each edge's carriers at 300 K", "program": "The DFT code and BoltzTraP2 26.3.1", "known_error": "We have no test on bands as narrow as its holes', whose masses depend strongly on the functional, and whose real carriers often hop as small polarons, while in our tests the electrons' masses of 12 semiconductors were 8% off HSE06's."}, "notes": ["The distance to the next band is the least at one k-point, among the states within 0.1 eV of the edge.", "The remaining notes are on the crystal's structure and ground state.", "The gap of a halide in r²SCAN is typically 25 to 35% too narrow, by our tests."], "values": {"electron_mass_mₑ": 0.5, "electron_density_of_states_mass_mₑ": 0.5, "effective_density_of_conduction_states_at_300_K_per_cm3": 8.8e+18, "conduction_bottom_at": "Γ", "distance_to_the_next_conduction_band_eV": 1.56, "hole_mass_mₑ": 3.3, "hole_density_of_states_mass_mₑ": 17, "effective_density_of_valence_states_at_300_K_per_cm3": 1.8e+21, "valence_top_at": "Γ", "distance_to_the_next_valence_band_eV": 0.0}, "structure": {"cell": {"a": 5.569}, "sites": [["Rb", "3c", 0, 0.5, 0.5], ["K", "1a", 0, 0, 0], ["F", "1b", 0.5, 0.5, 0.5], ["F", "3d", 0.5, 0, 0]], "relaxed_in": "r²SCAN", "starting_structure": "a calculated one from the Alexandria database"}, "ground_state": {"method": "r²SCAN", "program": "dft", "energy_above_hull_meV_per_atom": 11, "magnetic_order": "none"}, "notes_on_the_results": {"notes": ["Three bands meet at the valence top, to within 5 meV."]}, "run_times": {"this_property": ["r²SCAN single point with band energies, 4 runs (8 atoms, 54 k-points): from 5 s (bands at 1 k-point) to 9 s (bands at 130 k-points) on 4 vCPUs (Intel Xeon), summing to 27 s.", "r²SCAN single point with band energies, 3 runs (8 atoms, 54 k-points): from 6 s (bands at 244 k-points) to 8 s (bands at 320 k-points) on 16 vCPUs (Intel Xeon), summing to 21 s.", "BoltzTraP2, band interpolation and Boltzmann transport (8 atoms, 13 bands, 416 irreducible k-points): 19 s on 4 vCPUs (AMD EPYC).", "Together these used 8.7 vCPU-minutes."]}}